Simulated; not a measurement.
{"formula": "PbSe2", "space_group": "Pa-3", "property": "large polarons", "method": {"name": "r²SCAN+rVV10, by Fröhlich's model and Feynman's solution of it, from the band masses, the Born charges and the vibrations at Γ, with the response to a field in r²SCAN", "program": "dft", "known_error": "In our tests on six simple semiconductors and halides, the electrons' coupling lay within 20% of the value that follows from measurements in five (listed by Devreese, arXiv:cond-mat/0004497) and was half of it in CuCl (whose measured phonon we took from memory), and holes, edges of d or f bands and compounds of Pb, Bi or Po weren't tested."}, "notes": ["Spin–orbit coupling is left out. Where an edge is made of the levels of Pb or Se, other than s levels, it can change that carrier's mass severalfold, and the other values change with the mass.", "Masses are in electron masses, at the polar phonons' energy from each band edge, and α is the Fröhlich coupling. The model leaves out short-range forces, which can trap a carrier whatever its α.", "Here k is in the reciprocal vectors of the cell that is given.", "The remaining notes are on the crystal's structure and ground state.", "The ground state's two gaps alone don't show whether spin–orbit coupling has inverted the bands.", "Without spin–orbit coupling, the gap in r²SCAN+rVV10 of a compound of Pb, Bi or Po can be far wider than the real one, as it is in PbTe and Bi₂Te₃.", "With spin–orbit coupling a gap in r²SCAN+rVV10 is usually too narrow, unless the bands are inverted, so it needn't be nearer the real one than the gap without."], "caution": "Some of these results are doubtful; see the notes after them.", "values": {"electron_frohlich_coupling": null, "electron_polaron_binding_meV": null, "electron_polaron_mass_m_e": null, "hole_frohlich_coupling": 0.689, "hole_polaron_binding_meV": 11, "hole_polaron_mass_m_e": 0.26, "mean_longitudinal_polar_phonon_meV": 15}, "structure": {"cell": {"a": 7.179}, "sites": [["Pb", "4a", 0, 0, 0], ["Se", "8c", 0.4048, 0.4048, 0.4048]], "relaxed_in": "r²SCAN+rVV10", "starting_structure": "a calculated one from the Open Quantum Materials Database"}, "ground_state": {"method": "r²SCAN+rVV10", "program": "dft", "energy_above_hull_meV_per_atom": 67, "magnetic_order": "none"}, "notes_on_the_results": {"notes": ["ε∞ is 11.25 and ε₀ is 24.2, and 1/ε∞ − 1/ε₀, as a mean over directions, is 0.0477. The longitudinal polar modes that screen most lie at about 16 meV.", "Electrons, at a point near k = (0.44, 0, 0): the conductivity mass is 0.75, and α uses ⟨√m⟩² = 0.90. Summed over the polar modes, α is 1.36, and with a mean phonon of 15 meV the length √(ħ/2mω) is 16.6 Å. The polaron is bound by 21.1 meV, and its mass is 1.0. With the band's anisotropy, the coupling is taken to add to the polaron's mass as α = 1.58 would in a round band. By direction and band, the masses run from about 0.47 to 2.2 or more, so one mass stands for them only roughly. None of these numbers for the electrons counts as a value, since in r²SCAN+rVV10 another valley at a point near k = (0.31, 0.31, 0.31), or a flat stretch of the band, lies within 0.05 eV of their edge, and the model leaves that out.", "Holes, at Γ: the conductivity mass is 0.23, and α uses ⟨√m⟩² = 0.23, over 3 bands. Summed over the polar modes, α is 0.69, and with a mean phonon of 15 meV the length √(ħ/2mω) is 32.7 Å. The polaron is bound by 10.6 meV, and its mass is 0.26.", "The lowest vibration at Γ, at 12 cm⁻¹, is too near zero to tell whether the crystal would distort.", "With so narrow a calculated gap, ε∞ and a light band's mass can be far off, and the polarons' values with them.", "Spin–orbit coupling more than halves the gap in r²SCAN+rVV10, so these values, which leave it out, may be far off.", "The remaining notes are on the crystal's structure and ground state.", "Another structure of this formula, one from the Materials Project in space group I4/mcm, lies 37 meV per atom below the crystal."]}, "run_times": {"this_property": ["r²SCAN+rVV10 finite-difference Γ-point phonons with their ground state (12 atoms, 54 k-points): 32 s on 16 vCPUs (AMD EPYC).", "r²SCAN DFPT permittivity and Born charges with their ground state (12 atoms, 54 k-points, 432-point k-mesh for the density and further k-points of its own for the field's response): 80 s on 16 vCPUs (AMD EPYC).", "r²SCAN+rVV10 single point with band energies, 2 runs (12 atoms, 54 k-points): 9 s (bands at 56 k-points) and 17 s (bands at 99 k-points) on 16 vCPUs (AMD EPYC).", "r²SCAN+rVV10 single point with band energies, 3 runs (12 atoms, 54 k-points): from 9 s (bands at 1 k-point) to 12 s (bands at 7 k-points) on 4 vCPUs (AMD EPYC), summing to 33 s.", "Together these used 39 vCPU-minutes."]}}